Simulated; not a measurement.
{"step": "SiCl2CH3* → SiClCH3* + Cl*", "face": "TaSi₂(10-12)", "about": "Part of a network of reactions for the thermal atomic layer deposition of TaSi2 on itself. The slab was cut from the crystal at rev-vdW-DF2's lattice (a = 4.800, c = 6.586 Å), and is 7.6 Å thick, with its lowest 52% of atoms held and Si outermost. In rev-vdW-DF2 it had the lowest surface energy of 24 endings of 6 low-index faces that aren't polar, each in its smallest cell, at chemical potentials midway between those of the film's equilibria with its two neighbouring solids. In rev-vdW-DF2's tests of this slab with Cl, CO and an adatom, a finer k-mesh than the energies' moved an energy of adsorption by up to 0.009 eV (0.6%), a wider cell (where the site was the same) by 0.01 eV (0.7%), and more held layers by 0.06 eV (3.8%), where the percentages are of those energies' mean size.", "method": "Plane-wave PAW DFT in our DFT code. rev-vdW-DF2 made the structures and vibrations, from starts that learned potentials proposed, and r²SCAN+rVV10, optB88-vdW and RPBE are single points on those structures. optB88-vdW is close kin to rev-vdW-DF2, so their agreement shows little, and RPBE has no dispersion, so it binds large fragments too weakly. A star marks what is adsorbed. Each fragment is alone in its cell on a clean face, where a film that grows is crowded and rough. Energies are electronic, with no zero-point energy unless they say so. The slab is Ta27Si60, with its lowest 45 atoms held, in a cell of 1.53 nm² by 25 Å, with a dipole correction. Its k-mesh is 2×2 shifted for structures and 3×3 shifted for energies, which are extrapolated from a Gaussian smearing of 0.2 eV. Each energy had a search for lower electronic states. rev-vdW-DF2's also tested for a magnet, and the other methods have spin only where it found one. Wavenumbers are with the slab held still, so by the reduced mass the stretch of a bond to one of its atoms is too low, by up to about half where that atom is much the lighter. Reactants and products are each at their lowest found, and apart, from runs that aren't among those timed here. Atoms count as bonded within 1.22 times the sum of their covalent radii plus 0.1 Å, and hollows of different stacking aren't told apart.", "search": "The learned potential PET-MAD began 18 scans and 40 guesses with the bonds half made, and refined the lowest, which it also tried at 24 other places. Another learned potential climbed from 32 copies of the lowest tops. DFT tried 3 of the lowest paths, and a lower one may exist. Moves between sites and conformers are taken to be faster than the step. One calculator jumped between all these structures, which is the likely cause of any warning on its trajectory's energy.", "known_errors": ["Against 15 barriers of small molecules on Ru, Rh, Ir and NiAl, derived from measurements (three are those of functionals that match molecular beams, one of them RPBE), the mean absolute error was 0.41 eV (46% of the mean size) in rev-vdW-DF2, 0.50 (55%) in r²SCAN+rVV10, 0.35 (39%) in optB88-vdW and 0.16 (18%) in RPBE. On average rev-vdW-DF2 put the 7 from the gas 0.56 eV (77%) too low, the 5 splittings on the surface 0.29 eV (31%) too low and the 3 recombinations 0.28 eV (22%) too high. In rev-vdW-DF2, 29 differences between them of over 0.2 eV (0.87 on average) were 58% off, and 86% had the right sign. So rev-vdW-DF2 missed our pass mark (0.2 eV and 25%, with differences under 50% off and 85% right in sign). RPBE met it. Trends between faces are barely tested. No measured case had a halogen, a precursor or a large ligand, or was on Mo or a silicide.", "A random 162 steps were searched again on PET-MAD alone, about three times as hard and from another seed. In rev-vdW-DF2 its top was over 0.1 eV lower (about 14% of a typical barrier) in 24, and that much higher in 11. Only 10 of the lower ones were converged saddles that lead to the products, and those were at most 0.5 eV lower.", "As a test of the program alone, VASP made r²SCAN+rVV10 single points on the same structures for 1099 steps of smaller fragments without spin. Its barriers differed from our DFT code's by a mean 0.004 eV (0.6% of their mean size), and by at most 0.03."], "outcome": "The top is a saddle that was converged on DFT's forces, with a negative curvature along its mode. DFT relaxations from its two sides gave the structures before and after it. Those could stop at 0.05 eV/Å, so either may be a shelf and no true minimum.", "top_above_the_reactants_eV": {"rev-vdW-DF2": 0.16, "r²SCAN+rVV10": 0.19, "optB88-vdW": 0.24, "RPBE": 0.33, "range": "0.17 eV, 74% of their mean size (0.08 eV without RPBE)"}, "reaction_energy_eV": {"rev-vdW-DF2": -0.3, "r²SCAN+rVV10": -0.41, "optB88-vdW": -0.25, "RPBE": -0.24, "range": "0.17 eV, 57% of their mean size (0.16 eV without RPBE)", "signs": "agree"}, "rates": {"about": "By transition-state theory, at kT/h over the highest in free energy of the top and the two sides, with no tunnelling, diffusion or count of equivalent paths. Where two fragments meet, a constant is per site, and is to be multiplied by both coverages. The adsorbate's atoms vibrate harmonically on a rigid slab, with imaginary modes and those under 50 cm⁻¹ raised to that, which understates the entropy of what is loosely bound.", "°C": [200, 300, 400], "forward": {"rev-vdW-DF2_zero_point_change_to_the_top_eV": -0.02, "rev-vdW-DF2_prefactor_over_the_top_at_300_°C_per_s": "1.6e+12", "log10_rate_constant_per_s": {"rev-vdW-DF2": [10.7, 11.0, 11.2], "r²SCAN+rVV10": [10.3, 10.7, 10.9], "optB88-vdW": [9.8, 10.3, 10.6], "RPBE": [8.9, 9.5, 9.9], "range": [1.8, 1.5, 1.3], "range_without_RPBE": [0.9, 0.7, 0.6]}}, "backward": {"rev-vdW-DF2_zero_point_change_to_the_top_eV": -0.01, "rev-vdW-DF2_prefactor_over_the_top_at_300_°C_per_s": "2.9e+12", "log10_rate_constant_per_s": {"rev-vdW-DF2": [7.7, 8.5, 9.1], "r²SCAN+rVV10": [6.2, 7.3, 8.1], "optB88-vdW": [7.4, 8.3, 8.9], "RPBE": [6.5, 7.6, 8.3], "range": [1.5, 1.2, 1.0], "range_without_RPBE": [1.5, 1.2, 1.0]}}}, "in_rev-vdW-DF2": {"apart": {"SiCl2CH3*": "Si to 1 Ta", "SiClCH3*": "Si to 1 Si and 1 Ta", "Cl*": "Cl to 1 Si and 1 Ta"}, "along_the_path": {"before": {"eV_against_the_top_on_the_structures_mesh": -0.02, "parting_Si5–Cl7_Å": 2.2, "bonded": "Si to 1 Ta; Cl to 1 Ta"}, "top": {"eV_against_the_top_on_the_structures_mesh": 0.0, "parting_Si5–Cl7_Å": 2.5, "bonded": "Si to 1 Si and 1 Ta; Cl to 1 Ta; Cl to 1 Si"}, "after": {"eV_against_the_top_on_the_structures_mesh": -0.29, "parting_Si5–Cl7_Å": 4.03, "bonded": "Si to 1 Si and 1 Ta; Cl to 1 Ta; Cl to 1 Si and 1 Ta"}}, "at_the_top": {"bonds_to_the_slab_Å": {"Si5–Ta(s)": [2.53], "Si5–Si(s)": [2.82], "Cl6–Ta(s)": [2.81], "Cl7–Si(s)": [2.31]}, "own_bonds_Å": {"C1–H2": 1.1, "C1–H3": 1.1, "C1–H4": 1.1, "C1–Si5": 1.88, "Si5–Cl6": 2.22, "Si5–Cl7": 2.5}, "bader_charge_e": -0.68, "bader_charges_e": {"C1": -0.72, "H2": 0.04, "H3": 0.04, "H4": 0.03, "Si5": 1.34, "Cl6": -0.72, "Cl7": -0.68}, "work_function_eV": {"clean": 4.94, "with_it": 4.67}, "d_band_centre_of_the_bonded_atoms_when_clean_eV": 0.62, "largest_move_of_a_slab_atom_Å": 0.13, "wavenumbers_cm-1": "54i 59 73 89 130 134 165 179 192 232 277 352 688 754 771 1221 1390 1391 2941 3022 3037", "structure_Å": "C1 0.00 0.00 2.87; H2 -0.22 -0.57 3.78; H3 1.03 0.39 2.92; H4 -0.70 0.85 2.80; Si5 -0.17 -1.06 1.33; Cl6 0.74 -2.97 2.01; Cl7 -2.49 -1.76 1.92; Ta(s) -0.08 -0.67 -1.17; Si(s) 2.30 -1.11 -0.03; Ta(s) 1.27 -3.57 -0.69; Si(s) -2.45 -1.73 -0.40"}}, "run_times": ["a search for a fragment's poses with the learned potential PET-MAD (94 atoms): 879 s on 16 vCPUs (Intel Xeon).", "a search for a step's saddles with the learned potential PET-MAD (94 atoms): 661 s on 16 vCPUs (AMD EPYC).", "rev-vdW-DF2 search for a saddle and its ends in our DFT code, with the learned potential PET-MAD choosing the steps (94 atoms): 3,365 s on 16 vCPUs (Intel Xeon).", "rev-vdW-DF2 relaxation of a slab in our DFT code (87 atoms): 36 s on 16 vCPUs (AMD EPYC).", "rev-vdW-DF2 single point on a slab in our DFT code, with a search for lower electronic states, 3 runs (87 to 94 atoms): 24 to 1,002 s each on 16 vCPUs (AMD EPYC, Intel Xeon).", "r²SCAN+rVV10 single point on a slab in our DFT code, with a search for lower electronic states, 2 runs (87 to 94 atoms): 135 to 968 s each on 16 vCPUs (AMD EPYC, Intel Xeon).", "optB88-vdW single point on a slab in our DFT code, with a search for lower electronic states, 2 runs (87 to 94 atoms): 43 to 96 s each on 16 vCPUs (AMD EPYC).", "RPBE single point on a slab in our DFT code, with a search for lower electronic states, 2 runs (87 to 94 atoms): 48 to 53 s each on 16 vCPUs (AMD EPYC).", "searches for saddles and their ends with a learned potential, and not DFT (94 atoms): 22 s on one shared H100.", "rev-vdW-DF2 force constants of an adsorbate by finite differences in our DFT code, 2 runs (94 atoms): 421 to 987 s each on 16 vCPUs (AMD EPYC)."]}